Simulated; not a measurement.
{"what": "The passage of one Na atom through monolayer 1T-HfS₂ with two S vacancies, one in each face and as close as they can be.", "series": ["Metals through monolayer 1T-HfS₂ with two S vacancies, one in each face and as close as they can be (the metal changes)", "Na through openings in monolayer 1T-HfS₂ (the opening changes)", "Na through sheets with two chalcogen vacancies, one in each face and as close as they can be (the sheet changes)"], "method": "Plane-wave PAW DFT in our DFT code, with a smooth cutoff about 330 eV, Gaussian smearing of 0.01 eV, a dipole correction and a search for lower electronic states at each minimum and top. Structures, and every value that names no other method, are from r²SCAN+rVV10 on Γ alone, at its own lattice constant. The values of HSE06+rVV10, rev-vdW-DF2, RPBE are single points at those structures, and not their own minima or saddles. HSE06's rVV10 has our DFT code's own fitted damping. RPBE has no dispersion. Each value under energies includes the change that r²SCAN+rVV10 gave on a Γ-centred 3×3 k-mesh. The periodic cell is neutral, with one guest, and the sheet free-standing, with no substrate, metal film or field. Energies are static, with no zero-point or thermal terms, and with collinear spin and no spin–orbit coupling.", "search": "The learned potential PET-MAD-S 1.6 proposed the structures: it dropped the atom on up to ten spots of each face (or of one, where they're alike) and put it at 16 random places in the sheet, all within 3.4 Å of the defect's middle, and relaxed 8 ways through, of which 3 had their minima relaxed in DFT. The minima and tops given here were then relaxed in r²SCAN+rVV10, with every atom free and the cell fixed, the tops by a climbing elastic band. The atom was also dropped into the widest channel in r²SCAN+rVV10 itself. The path is the lowest over all those hops, which may be joined through copies by symmetry. Hops that looked far lower than the highest weren't climbed. No path was tried on which the atom stays behind in place of one of the sheet's, so a lower route may exist. The landings and the path were chosen on the coarser k-mesh. In choosing the deepest minimum, one more within 0.15 eV of the lowest was also compared on the finer one.", "lab_check": "The barriers are unchecked, as we found no measured one for a metal's passage through a known opening. Against related measurements, mostly on supported sheets or bulk crystals, r²SCAN+rVV10 missed two of our marks. Taking a top under the free atom's energy plus 0.3 eV as passable, it gave 4 of 5 reported outcomes (3 of them inferred with DFT's help), but not the only one that was blocked, Au at bilayer silica. For K on graphene it gave a binding 46% (0.46 eV) stronger, and a height just over 7% lower, than those on graphite, against marks of 25% and 7%. It met our marks on 6 bond lengths in graphene's holes (1.2% off on average; 4 are EXAFS fits of N-doped carbon powders) and on adatoms' sites and magnetism (5 of 6 right, but not Co's site).", "known_errors": "The search can miss a lower path or minimum. A second one, with other random starts and twice the effort, moved 5 of 58 random cases' barriers by over 0.1 eV: one down by 0.4 eV (53%), and four up by 8 to 14%. Another learned potential led DFT to a barrier over 0.1 eV lower in 2 of 27 (by 4 to 5%), and to such a deeper minimum in 1 of 28 (by 7% of its binding). Cells about twice as large moved 10 barriers by 0.05 eV on average (1.5% of their mean, but 45% of the smallest), and their binding energies by up to 7%, though the cases that depend most on the k-mesh weren't among them. In 4 cases VASP, on the same structures, differed by up to 0.02 eV in the barrier (at most 8%) and up to 0.13 eV in the binding energy (29% of that one).", "definitions": "A minimum counts if the guest has pulled none of the sheet's atoms from its place and lies within 4.2 Å of the defect's axis, or else only where no other was found. A landing is the lowest such one that an atom dropped from that side relaxed into, which can lie within the sheet, or at which the proposed paths stopped at over 1.9 Å from the middle on that side, if the way from there has the same top. A barrier is the path's top over that landing, so it leaves out the energy to get away again afterwards. The binding energy is the free atom's and the empty sheet's, less that of the deepest minimum that counts, which needn't lie on the path. A height is over the sheet's middle plane, as that lies about the atom. The solid metal is bcc Na.", "empty_sheet": {"cell": "Hf16S30", "unstrained_lattice_constant_A": 3.633, "faces_are_alike": true, "widest_straight_channel_radius_to_the_nuclei_A": 2.2, "cell_moment_muB": {"r²SCAN+rVV10": 2.0, "HSE06+rVV10": 2.0, "rev-vdW-DF2": 2.0, "RPBE": 2.0}, "about_the_moments": "On the finer k-mesh r²SCAN+rVV10 gives the cell 1.78 μB, so these moments, and the splitting of any levels, come partly from the coarser one.", "highest_filled_and_lowest_empty_level_from_the_upper_vacuum_eV": {"r²SCAN+rVV10": [-5.05, -4.95], "HSE06+rVV10": [-5.07, -4.81]}, "about": "This is the lowest form that was found from starts near the plain cut. One whose atoms have hopped to other sites could be lower.", "largest_move_as_the_opening_relaxed_A": 0.38}, "free_atom_moment_muB": {"r²SCAN+rVV10": 1.0, "HSE06+rVV10": 1.0, "rev-vdW-DF2": 1.0, "RPBE": 1.0}, "energies": {"barrier_from_above_eV": {"r²SCAN+rVV10": 2.55, "HSE06+rVV10": 2.56, "rev-vdW-DF2": 2.24, "RPBE": 2.31}, "binding_energy_eV": {"r²SCAN+rVV10": 2.16, "HSE06+rVV10": 2.02, "rev-vdW-DF2": 2.03, "RPBE": 1.79}, "top_over_the_free_atom_eV": {"r²SCAN+rVV10": 0.41, "HSE06+rVV10": 0.44, "rev-vdW-DF2": 0.28, "RPBE": 0.56}, "top_over_the_deepest_minimum_eV": {"r²SCAN+rVV10": 2.57, "HSE06+rVV10": 2.47, "rev-vdW-DF2": 2.31, "RPBE": 2.35}, "deepest_minimum_over_the_solid_metal_eV": {"r²SCAN+rVV10": -1.02}, "top_over_the_solid_metal_eV": {"r²SCAN+rVV10": 1.55}, "deepest_minimum_over_an_adatom_on_the_perfect_sheet_eV": {"r²SCAN+rVV10": 0.25, "HSE06+rVV10": 0.23, "rev-vdW-DF2": 0.24, "RPBE": 0.24}, "top_over_an_adatom_on_the_perfect_sheet_eV": {"r²SCAN+rVV10": 2.82, "HSE06+rVV10": 2.7, "rev-vdW-DF2": 2.54, "RPBE": 2.59}}, "agreement": {"barrier_from_above": "The 4 functionals span 0.32 eV (13% of r²SCAN+rVV10's value), and agree on the sign.", "binding_energy": "The 4 functionals span 0.37 eV (17% of r²SCAN+rVV10's value), and agree on the sign.", "top_over_the_free_atom": "The 4 functionals span 0.28 eV (68% of r²SCAN+rVV10's value), and agree on the sign."}, "rates": {"about": "log₁₀ of the passages a second of an atom at the upper landing, by Arrhenius's law with an assumed, and not calculated, attempt frequency of 10¹³ per second. It leaves out getting away on the far side, and the atom's leaving by easier ways.", "at_100_C": {"r²SCAN+rVV10": -21.4, "HSE06+rVV10": -21.6, "rev-vdW-DF2": -17.3, "RPBE": -18.2, "spread_in_decades": 4.3}, "at_400_C": {"r²SCAN+rVV10": -6.1, "HSE06+rVV10": -6.2, "rev-vdW-DF2": -3.8, "RPBE": -4.3, "spread_in_decades": 2.4}}, "landing_from_above": {"height_A": 2.93, "nearest_neighbours_A": {"S": [2.9, 2.9], "Hf": [3.31]}, "guest_hirshfeld_moment_muB": 0.04, "guest_bader_charge_e": 0.88, "largest_move_of_a_sheet_atom_A": 0.22, "cell_moment_muB": {"r²SCAN+rVV10": 1.0, "HSE06+rVV10": 1.0, "rev-vdW-DF2": 1.0, "RPBE": 1.0}, "highest_filled_and_lowest_empty_level_from_the_upper_vacuum_eV": {"r²SCAN+rVV10": [-4.35, -4.23], "HSE06+rVV10": [-4.39, -4.11]}}, "deepest_minimum": {"height_A": -3.27, "nearest_neighbours_A": {"S": [2.69, 2.76, 2.79]}, "guest_hirshfeld_moment_muB": 0.0, "guest_bader_charge_e": 0.91, "largest_move_of_a_sheet_atom_A": 0.07, "cell_moment_muB": {"r²SCAN+rVV10": 1.0, "HSE06+rVV10": 1.0, "rev-vdW-DF2": 1.0, "RPBE": 1.0}, "about_the_moments": "On the finer k-mesh r²SCAN+rVV10 gives the cell 0.78 μB, so these moments, and the splitting of any levels, come partly from the coarser one.", "highest_filled_and_lowest_empty_level_from_the_upper_vacuum_eV": {"r²SCAN+rVV10": [-5.07, -4.92], "HSE06+rVV10": [-5.1, -4.76]}}, "top_of_the_path": {"height_A": -1.81, "nearest_neighbours_A": {"S": [2.78, 2.9], "Hf": [3.4, 3.58]}, "guest_hirshfeld_moment_muB": 0.0, "guest_bader_charge_e": 0.88, "sheet_bonds_opened": ["Hf–S from 2.46 to 3.84 Å"], "sheet_bonds_made": ["Hf–S from 4.19 to 2.41 Å"], "largest_move_of_a_sheet_atom_A": 2.38, "cell_moment_muB": {"r²SCAN+rVV10": 1.0, "HSE06+rVV10": 1.0, "rev-vdW-DF2": 1.0, "RPBE": 1.0}, "about_the_moments": "On the finer k-mesh r²SCAN+rVV10 gives the cell 0.79 μB, so these moments, and the splitting of any levels, come partly from the coarser one.", "highest_filled_and_lowest_empty_level_from_the_upper_vacuum_eV": {"r²SCAN+rVV10": [-5.01, -4.84], "HSE06+rVV10": [-5.08, -4.68]}, "energy_of_bending_the_sheet_alone_eV": 2.32}, "path": {"about": "From above to below, in r²SCAN+rVV10, without the finer mesh. Energies count from the landing from above, and the images' include the smearing's entropy.", "steps": [{"minimum_eV": 0.0, "height_A": 2.93, "nearest_neighbours_A": {"S": [2.9, 2.9], "Hf": [3.31]}}, {"hop": "climbed", "top_eV": 2.51, "images_height_A": [2.93, 2.71, 2.47, 1.54, -0.18, -1.81, -2.44, -2.81, -2.93], "images_eV": [0.0, 0.26, 1.86, 2.03, 2.28, 2.51, 0.3, 0.43, 0.0], "images_cell_moment_muB": [1.0, 1.0, 1.0, 1.0, 1.0, 1.0, 1.0, 1.0, 1.0], "its_dips_relaxed": [{"minimum_eV": 0.24, "height_A": -2.56, "nearest_neighbours_A": {"S": [2.68, 2.91], "Hf": [3.47]}}]}, {"minimum_eV": 0.0, "height_A": -2.93, "nearest_neighbours_A": {"S": [2.9, 2.9], "Hf": [3.31]}}], "crosses_this_far_from_the_axis_A": 1.0, "higher_paths_tops_eV": [2.54, 2.61]}, "structures": {"about": "Cartesian positions in Å, from r²SCAN+rVV10, of the guest and of 24 of the sheet's atoms about its way.", "cell": [[14.533, 0.0, 0.0], [-7.267, 12.586, 0.0], [0.0, 0.0, 17.0]], "empty": ["Hf -1.06 1.83 0.00", "Hf -2.77 4.80 0.00", "S -0.89 3.70 1.48", "S -2.76 2.62 -1.48", "Hf 1.06 -1.83 0.00", "S 2.75 -2.62 1.48", "S 0.89 -3.70 -1.48", "Hf 2.98 1.72 -0.24", "S 4.49 0.56 1.36", "S 2.60 -0.50 -1.38", "Hf 0.92 4.74 -0.04", "S 2.73 3.61 1.36", "S 0.87 2.50 -1.38", "Hf 4.57 -1.57 -0.05", "S 4.68 2.70 -1.57", "S -4.68 -2.70 1.57", "Hf -4.57 1.57 0.05", "S -2.60 0.50 1.38", "S -4.49 -0.56 -1.36", "S -4.53 3.67 1.47", "Hf -0.92 -4.74 0.05", "Hf -2.97 -1.72 0.24", "S -0.87 -2.50 1.38", "S -2.73 -3.61 -1.36"], "landing_from_above": ["Na 1.98 1.14 2.76", "Hf -0.93 1.76 -0.01", "Hf -2.76 4.77 0.03", "S -0.83 3.65 1.48", "S -2.72 2.60 -1.41", "Hf 1.06 -1.68 0.00", "S 2.75 -2.55 1.48", "S 0.89 -3.66 -1.41", "Hf 2.83 1.64 -0.39", "S 4.42 0.56 1.32", "S 2.67 -0.57 -1.54", "Hf 0.92 4.76 -0.08", "S 2.69 3.55 1.32", "S 0.84 2.60 -1.54", "Hf 4.58 -1.59 -0.08", "S 4.66 2.69 -1.58", "S -4.67 -2.70 1.60", "Hf -4.54 1.57 0.07", "S -2.56 0.50 1.39", "S -4.49 -0.55 -1.33", "S -4.51 3.67 1.51", "Hf -0.91 -4.72 0.07", "Hf -2.97 -1.72 0.27", "S -0.85 -2.47 1.39", "S -2.72 -3.61 -1.33"], "deepest_minimum": ["Na -0.88 3.71 -3.21", "Hf -1.06 1.83 0.07", "Hf -2.78 4.80 0.06", "S -0.88 3.71 1.53", "S -2.74 2.61 -1.48", "Hf 1.06 -1.83 0.01", "S 2.77 -2.62 1.48", "S 0.89 -3.69 -1.48", "Hf 2.99 1.70 -0.24", "S 4.51 0.56 1.34", "S 2.59 -0.49 -1.40", "Hf 0.93 4.76 0.02", "S 2.74 3.59 1.37", "S 0.86 2.51 -1.38", "Hf 4.57 -1.57 -0.07", "S 4.66 2.69 -1.60", "S -4.68 -2.69 1.57", "Hf -4.59 1.56 0.04", "S -2.62 0.49 1.39", "S -4.48 -0.56 -1.37", "S -4.54 3.66 1.48", "Hf -0.92 -4.74 0.04", "Hf -2.98 -1.72 0.24", "S -0.87 -2.50 1.38", "S -2.73 -3.61 -1.36"], "top_of_the_path": ["Na -0.31 0.13 -1.86", "Hf -0.96 3.46 -1.73", "Hf -2.94 4.79 -0.07", "S -0.89 3.49 0.71", "S -3.24 2.85 -2.00", "Hf 1.02 -2.07 0.63", "S 2.85 -2.81 1.91", "S 0.88 -3.66 -1.11", "Hf 2.98 1.80 -0.16", "S 4.48 0.60 1.48", "S 2.18 -0.51 -0.81", "Hf 1.14 4.76 -0.10", "S 2.72 3.60 1.46", "S 1.31 2.66 -1.83", "Hf 4.57 -1.65 0.27", "S 4.75 2.66 -1.47", "S -4.69 -2.70 1.61", "Hf -4.44 1.49 -0.21", "S -2.12 0.48 0.39", "S -4.61 -0.73 -1.47", "S -4.46 3.47 1.39", "Hf -0.95 -4.84 0.28", "Hf -2.97 -1.78 0.21", "S -1.07 -2.64 1.72", "S -2.64 -3.67 -1.29"]}, "run_times": ["relaxation with r²SCAN+rVV10 in our DFT code (3 atoms): 8 s on 8 vCPUs (AMD EPYC).", "starting structures, relaxed by the learned potential PET-MAD-S 1.6 (46 atoms): 45 s on 4 vCPUs (AMD EPYC).", "r²SCAN+rVV10 relaxations in our DFT code, with searches for lower electronic states, 26 runs (46 to 47 atoms): 58 to 911 s each on 16 vCPUs (AMD EPYC).", "a search for resting places and paths, by the learned potential PET-MAD-S 1.6 (47 atoms): 510 s on 8 vCPUs (Intel Xeon).", "r²SCAN+rVV10 climbing elastic band in our DFT code, with a search for lower electronic states at its top, 5 runs (47 atoms): 333 to 963 s each on 16 vCPUs (AMD EPYC).", "single points in our DFT code, with searches for lower electronic states, by r²SCAN+rVV10, rev-vdW-DF2, RPBE, 6 runs (1 to 47 atoms): 23 to 922 s each on 16 vCPUs (AMD EPYC, AMD EPYC 9755).", "HSE06+rVV10 single point in our DFT code, started from r²SCAN+rVV10's, with searches for lower electronic states, 5 runs (1 to 47 atoms): 13 to 52 s each on one H200.", "single points in our DFT code, with searches for lower electronic states, by r²SCAN+rVV10 (46 atoms): 105 s on 16 vCPUs (AMD EPYC).", "r²SCAN+rVV10 relaxation of the solid metal in our DFT code (1 atoms): 6 s on 8 vCPUs (AMD EPYC)."]}